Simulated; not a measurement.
{"formula": "Ga2Al2As2O9", "space_group": "Pbam", "property": "point defect", "of": {"defect": "As vacancy"}, "method": {"name": "HSE06 supercell at one k-point, with the atoms held where r²SCAN left them after a search in PBEsol, and corrected for its size", "program": "VASP 6.6.1, with our DFT code for the band gap and the permittivities, and pydefect 0.10.1 for the correction", "known_error": "This sort of defect wasn't checked systematically, but donors' levels deeper than 0.1 eV were 0.3 eV from measured ones on average, and anion vacancies' 0.5 eV; it binds localised holes less deeply than our study in r²SCAN, by up to 2 eV in the widest gaps."}, "notes": ["Charges from +3 to −3 were calculated, in a supercell of 60 atoms whose images lie 9.6 Å apart. There, at one mean-value k-point, away from Γ, VASP relaxed 29 defect structures with PBEsol, and then, with r²SCAN, the best at each charge that the defect held. A relaxation stops, often at its first step in the second functional, once it is predicted to gain under 4 meV more in the first or 8 meV in the second, and that gain is counted. One that runs out of steps may have up to 50 meV left. The size correction (after Kumagai and Oba) uses a static permittivity of 10.0 to 11.3 by axis.", "The remaining notes are on the crystal's structure and ground state.", "The gap in r²SCAN is typically 20 to 30% too narrow, by our tests."], "caution": "Some of these results are doubtful; see the notes after them.", "structure": {"cell": {"a": 7.787, "b": 7.935, "c": 5.645}, "sites": [["Ga", "4g", 0.1559, 0.3376, 0], ["Al", "4e", 0, 0, 0.245], ["As", "4h", 0.1892, 0.6851, 0.5], ["O", "2c", 0, 0.5, 0], ["O", "4g", 0.1177, 0.8988, 0], ["O", "4h", 0.1354, 0.9082, 0.5], ["O", "8i", 0.1501, 0.1942, 0.2664]], "relaxed_in": "r²SCAN", "starting_structure": "a guess, made by putting other elements into another crystal's structure, and relaxing or resizing it with learned potentials"}, "values": {"host_band_gap_eV": 5.0, "stable_charges": null, "transition_levels": [{"charges": "0/-1", "above_valence_band_eV": null, "below_conduction_band_eV": null}, {"charges": "-1/-2", "above_valence_band_eV": null, "below_conduction_band_eV": null}, {"charges": "-2/-3", "above_valence_band_eV": 1.64, "below_conduction_band_eV": 3.36}]}, "ground_state": {"method": "r²SCAN", "program": "our DFT code", "energy_above_hull_meV_per_atom": 0, "magnetic_order": "none"}, "notes_on_the_results": {"notes": ["VASP then ran HSE06 on two of the defect's structures and on the perfect cell, with the atoms held. Those are the states that were stable in r²SCAN or might become so, and the hybrid hasn't tested any other charge. The valence-band top is the perfect cell's highest level, moved by r²SCAN's step from its k-point to the true top, and the gap of 5.0 eV is HSE06's by our DFT code.", "As the Fermi level rises through the gap, the defect's charge seems to go from 0 to −1, then −2, then −3. (0/−1) isn't settled: at a charge of 0, a further hole may well be held like the one before it, but this method can't show by how much. (−1/−2) isn't settled: at a charge of −1, a further hole may well be held like the one before it, but this method can't show by how much. (−2/−3) lies 1.64 eV above the valence-band top and 3.36 eV below the conduction-band bottom. It isn't known whether the defect can turn positive.", "Counting from the valence-band top, the study from r²SCAN's energies, in the same gap, has (0/−1) not settled; (−1/−2) not settled; (−2/−3) at 2.40 eV. That study's energy at a charge of −2 isn't plain r²SCAN's, whose self-interaction tends to spread a carrier. The trapped hole's energy is taken from its orbital, as calculated in the same structure without that carrier. Not all of that study's levels are settled.", "At a charge of −3, its 3 nearest O (at first 1.82 Å away) move about 0.4 Å outwards. At a charge of −2, with one unpaired electron and 71% of the atoms' spin on one O, its 3 nearest O (at first 1.82 Å away) move about 0.35 Å outwards.", "With self-interaction taken out, the study in r²SCAN traps a hole 2.40 eV from the valence-band top, at a charge of −2. Methods can differ by half an eV or more on such a carrier, even on one structure.", "At a charge of +2 at least one starting structure didn't settle, or rearranged the whole cell, and is left out. At a charge of −1 or above, the vacancy's holes can bond the anions around it in many ways. So further starting structures brought those anions together, or moved one towards the empty site. The most promising new structures, if any, were also relaxed in r²SCAN, and count where it finds them clearly lower. A still lower one isn't ruled out.", "HSE06 often makes so wide a gap too narrow, by a few tenths of an eV or, in the widest, by over 2 eV, so levels may lie further from one edge or both than is given, and one just inside the true gap may be missed."]}, "run_times": {"this_property": ["Our DFT code, r²SCAN single point (30 atoms, 24 k-points): 20 s on 4 vCPUs (Intel Xeon).", "Our DFT code, HSE06 single point with band energies (30 atoms, 16 k-points, bands at 2 k-points): 2.4 min on 16 vCPUs (Intel Xeon).", "Our DFT code, r²SCAN single point with band energies (30 atoms, 54 k-points, bands at 4 k-points): 34 s on 4 vCPUs (Intel Xeon).", "Our DFT code, r²SCAN DFPT Γ-point phonons, permittivity and Born charges with their ground state (30 atoms, 24 k-points, further k-points of its own for the field's response): 80 s on 16 vCPUs (Intel Xeon).", "pydefect, finite-size charge corrections, 43 runs: 2 to 3 s each on 4 vCPUs, summing to 99 s.", "Its runs, timed or not, include those on the perfect crystal, and the semilocal search for the defect's structures."]}}